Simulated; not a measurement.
{"what": "Modifying a surface, as before an etch: added HBr, on a rearranged form of bare β-Ga₂O₃(010)", "coverage": "4 HBr molecules in the cell, which is 2.9 per nm², or 2 for each (1×1) cell of the unreconstructed face", "series": "The coverage changes, through 1, 4, 7, 10 and 14 in the cell.", "method": "Plane-wave PAW DFT in our DFT code, with a smooth cutoff centred on 570 eV, a Γ-centred 2×2 mesh, a dipole correction, and Gaussian smearing of 0.02 eV, extrapolated to zero. Slabs and gases were relaxed in r²SCAN+rVV10. RPBE, rev-vdW-DF2 and HSE06 are single points on the r²SCAN+rVV10 structures and lattice, and of those only rev-vdW-DF2 has dispersion. The cell keeps the untreated lattice, so a modified layer can be strained. Energies have no zero-point, thermal or spin–orbit terms, and none is a barrier. Each slab's energy had a search for lower electronic states, spin-polarised ones included (a lighter one in HSE06). Each gas is the lowest of a few shapes, in each functional's own lowest spin, which needn't be the measured ground state.", "starting_surface": "Ga₄₈O₇₂, over 137.4 Å². The slab was cut from the bulk crystal, with 6 planes, of which the lowest 2 are held. Its back is bare and relaxed. All that, and any count in its name, describes the surface as it was first made. A further search with nothing added, on learned potentials and then in DFT, found a rearranged form, which is the start here. Its energy against the first, in eV a cell, is -1.19 in r²SCAN+rVV10, -2.11 in RPBE and -1.30 in rev-vdW-DF2. Back bonds broken: 10 Ga–O. New ones: 14 Ga–O. Atoms other than H, N, O, S and halogens that lie over 1.2 Å from the first places that they best match: 4 Ga (up to 4.7 Å). Its top, from which heights count, lies 1.4 Å above the first form's. A real surface needn't have this form.", "search": "Basin hopping with short anneals, on the learned potentials PET-MAD-XS and PET-MAD-S (1.6), which have no spin, tried 8,394 structures, with the added atoms on the surface, in its bonds and beneath it. The lowest from a search that began on the surface as it was first made was a start and a candidate too. The lowest structures at a neighbouring coverage (after a further search) and with other added elements were also tried here, first on a learned potential. The surface's own atoms could move, but none was added or lost. A structure didn't count if a molecule had come off (but for a hydride that hydrogen bonds hold), if two like added atoms had bonded, if one lay among the held atoms, or if it stood over 6 Å above the starting top. DFT calculated 17 of them and relaxed 3, with PET-MAD-S choosing the optimiser's steps. The lowest in this cell needn't be the real surface's form, nor one that it can reach.", "known_errors": "This surface's values haven't been checked against measurements. On elemental metals, r²SCAN+rVV10 overbound 14 measured adatoms by a mean 12% of their bonds (0.41 eV), and RPBE erred by 5%. Against nine measured enthalpies of reactions among main-group gases, the bare electronic energies were off by a mean 2% (0.16 eV) in r²SCAN+rVV10, 8% in RPBE, 5% in rev-vdW-DF2 and 2% in HSE06. Against four of tungsten's fluorides, which also lack spin–orbit coupling, r²SCAN+rVV10 overbound by a mean 7% (0.9 eV). Removal energies haven't been checked against measurements, and aren't etch rates. They can jump by several eV between coverages, with how well the hole heals. Of about 1,600 whose remaining atoms another calculation also reached, a fifth were over 10% lower with the rest in its lowest known form. RPBE's removal energies can be far below the others'. In one test each on Si, TiN and HfO₂, relaxing the slabs in RPBE at its own volume raised them by 1, 5 and 19% (up to 0.65 eV), which closed under a fifth of that difference. A second search, twice as hard and from another seed, ended over 0.05 eV a cell above or below the first in 3 of 78 plain overlayers, and in 33 of 76 rebuilt layers. Those 33 differed by a median 3% of the mean reaction energy (0.04 eV), and four by over 10%. On the same structures and one k-point, VASP differed from our DFT code by a mean 0.7% in both 173 reaction energies (0.01 eV) and 100 removal energies (0.03 eV).", "lowest_structure_in_r²SCAN+rVV10": "The added atoms lie on the surface, and break none of its back bonds. Still whole: 0 of the 4 HBr.", "reaction_energies_eV (negative is downhill)": [{"reaction": "HBr(g) → HBr(surface, split or whole)", "mean_from_the_starting_surface": {"r²SCAN+rVV10": -2.58, "RPBE": -1.89, "rev-vdW-DF2": -2.27, "HSE06": -2.38}, "methods_on_its_sign": "they agree", "mean_from_1_to_4_in_the_cell": {"r²SCAN+rVV10": -2.58, "RPBE": -1.92, "rev-vdW-DF2": -2.28, "HSE06": -2.39}}], "taking_off_an_atom": {"about": "The energy to take one atom of the surface into the gas, alone or with ligands from within 5 Å. PET-MAD-S ranked up to 12 unlike atoms that have enough within that reach, mostly with only their own and the nearest others, and DFT relaxed what the easiest of those left behind. That had no further search, so each value is an upper bound on its reaction's energy in this cell. A lone atom was taken from a modified site. Bonds and moves are net changes, since a like atom can drop into the hole. Only these products were tried.", "from_this_surface": [{"leaves_as": "H₂O(g)", "its_unpaired_electrons_in_r²SCAN+rVV10": 0, "energy_eV": {"r²SCAN+rVV10": 2.08, "RPBE": 1.46, "rev-vdW-DF2": 1.77, "HSE06": 1.92}, "methods_on_the_sign": "they agree", "bonds_cut": {"Ga–O": 2, "O–H": 1}, "net_bonds_gained_by_the_rest": {"Ga–Br": 1}, "its_ligands": "It had 1 of its 2 ligands, and took 1 from other atoms.", "atoms_tried": 8, "largest_move_of_the_rest_Å": 2.52}]}, "the_modified_layer": {"about": "All in r²SCAN+rVV10, as means over each group. For the surface's own atoms, two numbers are the values before and after the modification. Bonds are judged by distance. A back bond joins two of the starting surface's atoms, other than H and terminal groups, and counts as broken once it's 25% longer or another atom has gone into it. ICOHP (more negative for a stronger covalent bond, and not a bond energy) and the bond order ICOBI come from our DFT code's own, still provisional projection, and compare only between bonds of the same elements. Bader's charges are left out where their basins are in doubt. Löwdin's depend on the projection, and show only trends.", "added_atoms": [{"atoms": "4 Br, bonded to 1 Ga", "height_over_those_Å": 2.3, "Bader_charge_e": -0.54, "Löwdin_charge_e": -0.23, "Br–Ga": {"length_Å": 2.306, "ICOHP_eV": -6.7, "ICOBI": 0.95}}, {"atoms": "4 H, bonded to 1 O", "height_over_those_Å": 0.8, "Bader_charge_e": 0.62, "Löwdin_charge_e": 0.43, "H–O": {"length_Å": 0.964, "ICOHP_eV": -9.17, "ICOBI": 0.79}}], "lowest_and_highest_added_atom_over_the_starting_top_Å": [0.51, 2.17], "mean_distance_to_the_nearest_like_added_atom_Å": {"H": 5.06, "Br": 5.8}, "the_surface's_atoms": [{"atoms": "4 Ga, bonded to 1 Br of the added atoms", "rise_Å": 0.2, "Bader_charge_e": [1.9, 1.86], "change_of_Löwdin_charge_e": -0.22, "back_bonds_an_atom": {"before": 4.0, "kept": 4.0}, "kept_back_bonds": {"to": "O", "length_Å": [1.875, 1.974], "ICOHP_eV": [-5.59, -4.35], "ICOBI": [0.623, 0.456]}}, {"atoms": "4 O, bonded to 1 H of the added atoms", "rise_Å": -0.29, "Bader_charge_e": [-1.21, -1.27], "change_of_Löwdin_charge_e": 0.05, "back_bonds_an_atom": {"before": 2.0, "kept": 2.0}, "kept_back_bonds": {"to": "Ga", "length_Å": [1.825, 1.95], "ICOHP_eV": [-6.89, -4.69], "ICOBI": [0.806, 0.475]}}], "broken_back_bonds_in_the_cell": 0}, "levels_eV": {"about": "The edges are the highest filled and lowest empty levels on the mesh, from the vacuum over the top face. The whole slab's are often states of its untreated back, so the upper half's take only levels with a third or more of their weight above about the starting slab's middle, and can jump by 1 eV or more as a level crosses that share. They are a thin slab's, which may be surface states, and aren't the bulk's ionisation energy or electron affinity.", "edges": {"r²SCAN+rVV10": {"before": {"whole_slab": [-7.34, -5.38], "upper_half": [-7.34, -4.66]}, "after": {"whole_slab": [-7.39, -5.24], "upper_half": [-7.39, -4.18]}}, "HSE06": {"before": {"whole_slab": [-8.12, -5.04], "upper_half": [-8.12, -4.31]}, "after": {"whole_slab": [-7.97, -4.91], "upper_half": [-7.97, -3.83]}}}, "rise_of_the_vacuum_level_over_the_held_atoms'_potential": {"r²SCAN+rVV10": -0.09, "RPBE": -0.04, "rev-vdW-DF2": -0.15, "HSE06": -0.07}}, "other_structures": {"others_that_r²SCAN+rVV10_relaxed_to_within_0.01_to_0.2_eV_a_cell": 0, "some_with_other_sites_or_bonds (which needn't be the next lowest)": [{"r²SCAN+rVV10_energy_above_this_one_eV_a_cell": 0.49, "added_atoms": "4 H bonded to 1 O; 3 Br bonded to 1 Ga; 1 Br bonded to 2 Ga. Broken bonds of the surface's own: 2."}]}, "structure": {"about": "Relaxed in r²SCAN+rVV10, in Cartesian Å, and without its 80 deepest atoms.", "cell": [[11.595, 0.0, 0.0], [-2.913, 11.854, 0.0], [0.0, 0.0, 27.0]], "added": ["Br 4.34 5.93 13.33", "Br 10.14 5.93 13.33", "Br 3.01 0.03 11.93", "Br 8.81 0.03 11.93", "H 4.43 8.45 11.67", "H -1.36 8.45 11.67", "H 4.23 3.40 11.66", "H 10.03 3.40 11.66"], "others": ["Ga 4.33 5.93 11.03", "Ga 10.13 5.93 11.03", "O 4.35 7.93 10.86", "O -1.45 7.93 10.86", "O 4.32 3.92 10.86", "O 10.11 3.92 10.86", "O 2.92 5.75 9.75", "O 8.72 5.75 9.75", "O 5.75 6.11 9.75", "O -0.05 6.11 9.75", "Ga 2.91 0.01 9.62", "Ga 8.70 0.01 9.62", "O 8.28 1.99 9.55", "O 2.48 1.99 9.55", "O 0.37 9.88 9.55", "O 6.17 9.88 9.55", "Ga -0.18 8.08 9.48", "Ga 5.62 8.08 9.48", "Ga 3.04 3.79 9.47", "Ga 8.84 3.79 9.47", "Ga 2.88 6.90 8.31", "Ga 8.68 6.90 8.31", "Ga -0.01 4.96 8.31", "Ga 5.79 4.96 8.31", "O -1.41 11.83 8.27", "O 4.39 11.83 8.27", "O 10.09 0.03 8.26", "O 4.29 0.03 8.26", "O 1.36 7.97 8.17", "O 7.15 7.97 8.17", "O 1.51 3.90 8.16", "O 7.31 3.90 8.16", "Ga 1.45 9.97 8.05", "Ga 7.24 9.97 8.05", "Ga 1.42 1.89 8.05", "Ga 7.22 1.89 8.05", "O 4.27 3.93 8.04", "O 10.06 3.93 8.04", "O -1.40 7.93 8.04", "O 4.40 7.93 8.04"]}, "run_times": ["r²SCAN+rVV10 relaxation of the starting surface in our DFT code, with other functionals' single points, 2 runs (120 atoms): 892 to 924 s each on 16 vCPUs (AMD EPYC, Intel Xeon 6975P-C).", "r²SCAN+rVV10 relaxations of a gas in our DFT code, with other functionals' single points, 2 runs (2 to 3 atoms): 320 to 800 s each on 8 vCPUs (AMD EPYC).", "relaxations with the treatment undone, on the learned potential PET-MAD-S (1.6): 24 s on 16 vCPUs (AMD EPYC 9755).", "HSE06 single points in our DFT code, from r²SCAN+rVV10's states, 2 runs (120 to 128 atoms): 2,570 to 4,058 s each on 32 vCPUs (AMD EPYC 9755, Intel Xeon).", "basin hopping on the learned potentials PET-MAD-XS and PET-MAD-S (1.6), 3 runs (128 atoms): 1,768 to 2,553 s each on 16 vCPUs (AMD EPYC, Intel Xeon).", "r²SCAN+rVV10 relaxations of a coverage's candidates in our DFT code, with other functionals' single points (128 atoms): 2,272 s on 16 vCPUs (Intel Xeon).", "relaxations with a learned potential, and not DFT (128 atoms): 1 s on one shared H100.", "r²SCAN+rVV10 relaxations of the surfaces that products leave behind, in our DFT code, with other functionals' single points (125 atoms): 801 s on 16 vCPUs (Intel Xeon)."]}